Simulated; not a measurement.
{"formula": "Ca11Al14O32", "space_group": "C2", "property": "point defect", "of": {"defect": "interstitial Al"}, "method": {"name": "HSE06 supercell at one k-point, with the atoms held where r²SCAN left them after a search in PBEsol, and corrected for its size", "program": "VASP 6.6.1, with our DFT code for the band gap and the permittivities, and pydefect 0.10.1 for the correction", "known_error": "This sort of defect wasn't checked systematically, but donors' levels deeper than 0.1 eV were 0.3 eV from measured ones on average, and anion vacancies' 0.5 eV."}, "notes": ["Charges from +3 to +1 were calculated, in a supercell of 57 atoms whose images lie 10.4 Å apart. There, at one mean-value k-point, away from Γ, VASP relaxed eight defect structures with PBEsol, and then, with r²SCAN, the best at each charge that the defect held. A relaxation stops, often at its first step in the second functional, once it is predicted to gain under 4 meV more in the first or 8 meV in the second, and that gain is counted. One that runs out of steps may have up to 50 meV left. The size correction (after Kumagai and Oba) uses a static permittivity of 5.8 to 6.3 by axis.", "Only its likeliest places were calculated, so a lower one may have been missed. Only the nearest neighbours are listed, so longer bonds may be left out.", "The remaining notes are on the crystal's structure and ground state.", "The gap in r²SCAN is typically 20 to 30% too narrow, by our tests."], "caution": "Some of these results are doubtful; see the notes after them.", "values": {"host_band_gap_eV": 4.9, "stable_charges": null, "transition_levels": [{"charges": "+3/+1", "above_valence_band_eV": 3.28, "below_conduction_band_eV": 1.62}, {"charges": "+1/0", "above_valence_band_eV": null, "below_conduction_band_eV": null}]}, "structure": {"cell": {"a": 16.972, "b": 11.986, "c": 11.945, "beta": 134.74}, "sites": [["Ca", "2a", 0, 0, 0], ["Ca", "2a", 0, 0.4742, 0], ["Ca", "2b", 0, 0.7275, 0.5], ["Ca", "4c", 0.1124, 0.8637, 0.8609], ["Ca", "4c", 0.1338, 0.3558, 0.3882], ["Ca", "4c", 0.2477, 0.1111, 0.6321], ["Ca", "4c", 0.2499, 0.6098, 0.8871], ["Al", "2a", 0, 0.7359, 0], ["Al", "2b", 0, 0.9886, 0.5], ["Al", "4c", 0.017, 0.5936, 0.2498], ["Al", "4c", 0.0176, 0.1269, 0.2868], ["Al", "4c", 0.1255, 0.3592, 0.8735], ["Al", "4c", 0.2263, 0.8772, 0.2124], ["Al", "4c", 0.2325, 0.8434, 0.7496], ["Al", "4c", 0.2492, 0.6098, 0.6251], ["O", "4c", 0.0325, 0.2602, 0.7382], ["O", "4c", 0.0434, 0.4652, 0.8492], ["O", "4c", 0.0556, 0.6449, 0.1548], ["O", "4c", 0.0622, 0.0582, 0.4525], ["O", "4c", 0.0644, 0.6787, 0.748], ["O", "4c", 0.0683, 0.0458, 0.8844], ["O", "4c", 0.0948, 0.8274, 0.034], ["O", "4c", 0.1008, 0.8968, 0.6555], ["O", "4c", 0.1475, 0.5534, 0.436], ["O", "4c", 0.1497, 0.1633, 0.3613], ["O", "4c", 0.1805, 0.4235, 0.2456], ["O", "4c", 0.1918, 0.0145, 0.2232], ["O", "4c", 0.1926, 0.7106, 0.6571], ["O", "4c", 0.2148, 0.4128, 0.8607], ["O", "4c", 0.2174, 0.3052, 0.0659], ["O", "4c", 0.2189, 0.2957, 0.6302]], "relaxed_in": "r²SCAN", "starting_structure": "a calculated one from the Materials Project"}, "ground_state": {"method": "r²SCAN", "program": "our DFT code", "energy_above_hull_meV_per_atom": 14, "magnetic_order": "none"}, "notes_on_the_results": {"notes": ["VASP then ran HSE06 on three of the defect's structures and on the perfect cell, with the atoms held. Those are the states that were stable in r²SCAN or might become so, and the hybrid hasn't tested any other charge. The valence-band top is the perfect cell's highest level, moved by r²SCAN's step from its k-point to the true top, and the gap of 4.9 eV is HSE06's by our DFT code.", "The study in r²SCAN has these doubts. No charge more negative than +1 was calculated. The defect may rearrange again to take more carriers, so which of those are stable isn't known. The hybrid ran only on its structures, so a level beside a charge of 0 isn't settled here either.", "As the Fermi level rises through the gap, the defect's charge seems to go from +3 to +1, then 0. (+3/+1) lies 3.28 eV above the valence-band top and 1.62 eV below the conduction-band bottom. It takes more than one electron at once, but there the charge +2 lies 0.08 eV higher, so near that a negative U isn't shown. (+1/0) isn't settled: at a charge of 0, its electron might trap itself in so polar a crystal, and no distortion that would trap it was calculated. It isn't known whether the defect can turn negative.", "Counting from the valence-band top, the study from r²SCAN's energies, in the same gap, has (+3/+1) at 3.34 eV; (+1/0) not settled. Not all of that study's levels are settled.", "At a charge of +3, it has 5 O at 1.89 to 2.09 Å, and 2 O atoms have moved 1.0 to 1.2 Å towards it. At a charge of +1, it has 2 O at 1.85 to 1.99 Å.", "HSE06 often makes so wide a gap too narrow, by a few tenths of an eV or, in the widest, by over 2 eV, so levels may lie further from one edge or both than is given, and one just inside the true gap may be missed."]}, "run_times": {"this_property": ["Our DFT code, r²SCAN single point (57 atoms, 16 k-points): 16 s on 16 vCPUs (AMD EPYC).", "Our DFT code, HSE06 single point (57 atoms, 2×2×2 k-mesh): 3.5 min on 32 vCPUs (AMD EPYC).", "Our DFT code, r²SCAN single point with band energies (57 atoms, 3×3×3 k-mesh, bands at 4 k-points): 28 s on 16 vCPUs (AMD EPYC).", "Our DFT code, r²SCAN DFPT Γ-point phonons, permittivity and Born charges with their ground state (57 atoms, 16 k-points, further k-points of its own for the field's response): 6.4 min on 16 vCPUs (AMD EPYC).", "pydefect, finite-size charge corrections, 14 runs: 1 to 3 s each on 4 vCPUs (AMD EPYC), summing to 28 s.", "Its runs, timed or not, include those on the perfect crystal, and the semilocal search for the defect's structures."]}}